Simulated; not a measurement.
{"formula": "MgTiO3", "space_group": "R-3", "property": "point defect", "of": {"defect": "O vacancy"}, "method": {"name": "r²SCAN supercell at one k-point, searched from several starting structures in PBEsol, corrected for its size, and set against HSE06's band edges", "program": "VASP 6.6.1, with our DFT code for the band edges and the permittivity, and pydefect 0.10.1 for the correction", "known_error": "Seven anion vacancies' levels were 0.6 eV from measured ones on average; formation energies were 0.5 eV off for Schottky and Frenkel pairs, nearly all in halides, and a like calculation of neutral oxygen vacancies was 0.8 eV off."}, "notes": ["Charges from +2 to 0 were calculated, in a supercell of 80 atoms whose images lie 10.1 Å apart. There, at one mean-value k-point, away from Γ, VASP relaxed six defect structures with PBEsol, and then, with r²SCAN, the best at each charge that the defect held. A relaxation stops, often at its first step in the second functional, once it is predicted to gain under 4 meV more in the first or 8 meV in the second, and that gain is counted. One that runs out of steps may have up to 50 meV left. The size correction (after Kumagai and Oba) uses a static permittivity of 12 to 21 by axis.", "In such a compound of Ti, HSE06's gap may be too wide as well as too narrow, and the levels' depths err with it. The edges' error also passes into the formation energies of charged states, and of those with a shallow or localised carrier.", "The remaining notes are on the crystal's structure and ground state.", "In a wide-gap oxide of Ti, V, Nb, Ta, Mo or W, the gap in r²SCAN is typically 0 to 15% below the measured edge of absorption, by our tests."], "caution": "Some of these results are doubtful; see the notes after them.", "structure": {"cell": {"a": 5.054, "c": 13.879}, "sites": [["Mg", "6c", 0, 0, 0.1454], ["Ti", "6c", 0, 0, 0.356], ["O", "18f", 0.0177, 0.3717, 0.92]], "relaxed_in": "r²SCAN", "starting_structure": "a measured one from the Crystallography Open Database"}, "values": {"host_band_gap_eV": 5.31, "stable_charges": [2, 1, 0], "further_charges_may_be_stable": true, "transition_levels": [{"charges": "+2/+1", "above_valence_band_eV": 3.61, "below_conduction_band_eV": 1.7}, {"charges": "+1/0", "above_valence_band_eV": 4.1, "below_conduction_band_eV": 1.21}], "formation_energy_with_fermi_level_at_valence_band_top_eV": {"+2": -5.99, "+1": -2.38, "0": 1.72}, "formation_energy_with_fermi_level_in_mid_gap_eV": -0.68, "growth_for_these_energies": {"favours_the_defect": "most", "chemical_potentials_from_elements_at_0_K_eV": {"O": -4.65}, "in_equilibrium_with": ["solid MgO from the Materials Project", "solid TiO from the Materials Project"]}, "opposite_growth": {"chemical_potentials_from_elements_at_0_K_eV": {"O": -1.1}, "in_equilibrium_with": ["O₂ gas at 1000 K and 1 bar"], "adds_to_formation_energy_eV": 3.55}, "unpaired_electrons": {"+2": 0, "+1": 1, "0": 0}, "capture_of_a_carrier": {"charge_before": 1, "captures": "hole", "zero_phonon_line_eV": 3.61, "relaxation_energy_eV": 1.14, "mean_phonon_energy_meV": 61, "huang_rhys_factor": 18.6, "classical_barrier_to_nonradiative_capture_eV": 1.34, "emission_peak_if_radiative_eV": 2.47, "emission_width_at_300_K_eV": 0.68}}, "ground_state": {"method": "r²SCAN", "program": "our DFT code", "energy_above_hull_meV_per_atom": 0, "magnetic_order": "none"}, "notes_on_the_results": {"notes": ["Aligned by the mean electrostatic potential, HSE06's valence-band top lies 0.72 eV below r²SCAN's, and its conduction-band bottom 0.56 eV above r²SCAN's, whose gap is 4.03 eV with the supercell's settings. Unless it is said below, a deep level stays put while those edges move, so its depth changes by that edge's shift.", "At a charge of +2, its 2 nearest Ti (at first 1.86 to 2.10 Å away) move by 0.2 to 0.4 Å outwards, and its 2 nearest Mg (at first 2.05 to 2.15 Å away) move about 0.25 Å outwards. At a charge of +1, with one unpaired electron and 70% of the atoms' spin on two Ti, its 2 nearest Ti (at first 1.86 to 2.10 Å away) move about 0.15 Å outwards, and its 2 nearest Mg (at first 2.05 to 2.15 Å away) move about 0.15 Å outwards. At a charge of 0, its 2 nearest Ti (at first 1.86 to 2.10 Å away) move about 0.05 Å outwards, and its 2 nearest Mg (at first 2.05 to 2.15 Å away) move about 0.05 Å outwards.", "At a charge of +1 the defect can capture a hole from the valence-band top, which frees 3.61 eV. The atoms then move, by 2.2 amu^½ Å in mass-weighted distance, and give 1.14 eV to phonons, so the emission peaks at 2.47 eV. Of that relaxation, 0.37 eV is the correction for the cell's size, mostly for the ions' polarisation beyond it. The motion and its forces are only those within the cell. By the forces that set off that motion, the phonons' mean energy is 61 meV, and so the Huang–Rhys factor is 19. That makes the band 0.62 eV wide at half its height in the cold, and 0.68 eV at 300 K. The two states' parabolas cross 1.3 eV up, which is the classical barrier to capture without light. Any error in HSE06's gap passes into these energies. Stiff modes rule the phonons' mean energy, so the Huang–Rhys factor is a lower bound. The hole is taken from its band's edge, though by this method it first traps itself in this crystal, by 0.70 eV, which would lower the zero-phonon line by as much. In our tests in GaN, this method's emission peaks were 0.15 to 0.9 eV too low.", "No run was made at a negative charge, since the search stops where PBEsol shows no level of the defect's own for more electrons, so such a state isn't ruled out.", "O₂ is taken as no richer than at 1000 K and 1 bar, and all else is at 0 K. With the Fermi level less than 2.99 eV above the valence-band top its energy is below zero, so it would form until it had pushed the Fermi level back."]}, "run_times": {"this_property": ["Our DFT code, r²SCAN single point (10 atoms, 98 k-points): 4 s on 4 vCPUs (AMD EPYC).", "Our DFT code, HSE06 single point with band energies (10 atoms, 4×4×4 k-mesh, bands at 4 k-points): 26 s on 16 vCPUs (AMD EPYC).", "Our DFT code, r²SCAN single point with band energies (10 atoms, 6×6×6 k-mesh, bands at 4 k-points): 7 s on 4 vCPUs (AMD EPYC).", "Our DFT code, r²SCAN DFPT Γ-point phonons, permittivity and Born charges with their ground state (10 atoms, 98 k-points, 98-point k-mesh for the density and further k-points of its own for the field's response): 7 s on 16 vCPUs (AMD EPYC).", "pydefect, finite-size charge corrections, 8 runs: 2 to 4 s each on 4 vCPUs (AMD EPYC), summing to 22 s.", "Its runs, timed or not, include those on the perfect crystal, and any on an element, but not those behind its hull of competing phases."]}}